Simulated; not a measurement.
{"formula": "Cs4Fe2O5", "space_group": "C2/c", "property": "altermagnetism and spin splitting", "method": {"name": "r²SCAN+U (U = 2.5 eV on Fe)", "program": "dft", "known_error": "Its classing of a given order agreed with a second analysis for all 137 antiferromagnets in our tests, so it is as sure as the calculated order and structure."}, "notes": ["These values belong to the calculated collinear order, which may well not be the real one, and another order would have others.", "The remaining notes are on the crystal's structure and ground state.", "In our tests on oxides, the gap in r²SCAN with a U missed measured ones by 0.5 eV on average, and was about as often too wide as too narrow.", "r²SCAN+U can choose the wrong magnetic order, or give one to a crystal that really has none."], "caution": "The crystal's structure or ground state is in some doubt; see the notes after the results.", "structure": {"cell": {"a": 7.454, "b": 18.169, "c": 7.689, "beta": 107.13}, "sites": [["Cs", "4e", 0, 0.0183, 0.25], ["Cs", "4e", 0, 0.4661, 0.25], ["Cs", "8f", 0.1542, 0.3214, 0.614], ["Fe", "8f", 0.1487, 0.1585, 0.9006], ["O", "4c", 0.25, 0.25, 0], ["O", "8f", 0.1204, 0.1526, 0.6422], ["O", "8f", 0.2224, 0.4186, 0.9682]], "relaxed_in": "r²SCAN+U (U = 2.5 eV on Fe)", "starting_structure": "a calculated one from the Materials Project"}, "values": {"is_altermagnet": false, "largest_spin_moment_within_a_sphere_μB": 3.61, "best_other_order_less_best_altermagnet_meV_per_magnetic_atom": -78}, "ground_state": {"method": "r²SCAN+U", "program": "dft", "energy_above_hull_meV_per_atom": 0, "magnetic_order": "antiferromagnetic"}, "notes_on_the_results": {"notes": ["In the calculated order, spins are opposed in all of the Fe–Fe pairs at 2.69 Å and in all at 3.78 Å. The real crystal's pattern can be another.", "It isn't an altermagnet, since an inversion takes one spin's atoms to the other's, which makes the two spins' bands the same at every k-point. Of the orders that were searched, the best altermagnet lies 78 meV per Fe higher. That compares the best order of each sort on the structure and k-points of the search's rougher runs, and so leaves out what each gains by relaxing.", "The remaining notes are on the crystal's structure and ground state.", "Learned potentials relaxed some other structures of this formula and put them higher, and DFT didn't calculate them, so one may still be lower."]}}